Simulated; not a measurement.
{"film": "amorphous In–Ga oxide (In:Ga = 1:2)", "defect": "one added H", "method": "Plane-wave PAW DFT in VASP 6.6.1, with the potentials In_d, Ga_d_GW, Zn, O and H, at 450 eV, in a periodic amorphous cell of about 72 metal atoms, made self-consistent at the one k-point (¼, ¼, ¼). Each run begins with a rough one in PBEsol, which in a charged cell gives a BRMIX warning, as it starts from neutral atoms. Every run is a single point at a structure that r²SCAN relaxed in our DFT code, in a cell that a learned potential had quenched. A defect's structure is a minimum from a search about one site. It needn't be the lowest there, nor its charge the stable one. The cell has one defect for about 100 O, and a uniform background cancels any charge. Its O are matched to the perfect film's by the least movement, which also names any vacant site, and a distance from the defect is from the nearest of that site and its H. r²SCAN and LAK are meta-GGAs, and HSE06 is a screened hybrid. A quadrupole coupling, as NMR sees it, is C_Q = eQV_zz/h, where V_zz is the largest principal value in size of the electric field gradient at the nucleus, with the atoms at rest and no spin. η is that tensor's asymmetry, from 0 to 1, and near 1 the sign of C_Q means little. Q is 2.85783 for ²H, −25.58 for ¹⁷O, 772 for ¹¹⁵In, 107 for ⁷¹Ga and 122 for ⁶⁷Zn, in mb (Pyykkö, Mol. Phys. 116, 1328, 2018), the last good to 8%. The cores are frozen, so their polarisation is left out. The atoms described are any H, any hydroxyl's O, the nearest metal to any H on metal and, where electrons are trapped, the nearby metal or pair of metals whose spheres gain most s electrons in r²SCAN. Beside an H, those must also match the metals that hold the electrons in our DFT code. If that leaves no O or no metal, the most changed one is added, which is that within 4 Å whose 1s level the defect moves most, up or down. In, Ga and Zn count as bonded to O within 2.65, 2.35 and 2.5 Å, and to H within 2.45, 2.2 and 2.25, and H to O within 1.3.", "film's_making": "The film is modelled by 8 cubic, periodic and stoichiometric cells of 180 atoms, with no surface and no hydrogen of their own. A learned potential cooled each from a melt, at 10 K/ps from 1,900 to 700 K, at no pressure. r²SCAN relaxed the cells to zero pressure, though a cube keeps a shear stress of about 1 GPa, and aged them: it put a vacancy (neutral, and +2) or a proton at each O, or a hydride beside each metal atom, relaxed, undid that and relaxed again, and kept any form that was over 0.04 eV lower with no O–O or metal–metal bond. A wider search can still find lower ones. A sputtered or ALD film isn't made so, and its structure may differ.", "known_errors": "Against PySCF's r²SCAN with all electrons in 11 small molecules, the gradients at In, Ga and Zn were on average 10 to 12% too small with the usual potentials, and 2 to 4% with semicore ones, which free the next s and p shells. With either they were about 4% too small at O, and 3% too large at H. In four cells of amorphous InGaZnO₄, semicore potentials raised In's by 10%, Ga's by 9% and Zn's by 4%. No value here is corrected for that. In five defects' cells with the usual potentials, a cutoff of 600 eV or four k-points moved an element's in r²SCAN by under 1% on average. No larger cell was tried, and no second code has repeated a film.", "lab_check": "Against seven measured couplings of Zn, Ga and O in crystalline oxides and hydroxides, r²SCAN's median miss was 20%, which misses our bar of 15%, LAK's 20% and HSE06's 18%. r²SCAN's were 20 to 26% too small at three Ga, 43% at the one Zn, and up to 17% too large at three O. With semicore potentials, which we tried afterwards, its median miss was 18%. We found none at In or H, or in a film.", "series": "Quadrupole couplings: added H atoms in amorphous In–Ga oxide (In:Ga = 1:2)", "cell": {"name": "cell 6, site 169", "atoms_with_no_defect": "In24 Ga48 O108", "side_Å": 13.07, "film's_density_g/cm³": 5.82}, "charge": "−1", "hydrogen_is": "H on metal", "atoms_within_4_Å_of_the_defect_or_described_below,_by_their_numbers_in_this_cell,_xyz_in_Å": "H 180: 0.00 0.00 0.00; Ga 58: -0.71 0.69 1.22; Ga 53: 1.95 0.80 -0.72; O 169: 2.26 -0.30 0.73; O 168: -1.96 0.40 -1.51; O 101: 0.84 -1.69 -1.71; Ga 67: -0.08 -2.56 -0.42; O 128: 0.93 1.12 -2.17; O 82: -2.36 -0.24 1.26; O 83: 0.37 0.41 2.66; O 150: -1.41 2.34 0.61; In 21: -0.46 -0.33 -2.76; O 115: 1.64 2.32 0.33; O 159: 0.76 -2.63 1.23; Ga 51: -2.93 -0.80 -0.41; O 75: -1.93 -2.34 -0.74; Ga 59: -2.08 2.19 -1.15; Ga 37: 2.10 -0.34 2.59; In 14: 0.47 3.91 -0.46", "about_this_form": ["This form came from a search for H on metal, which usually isn't the lowest at this charge: in r²SCAN a hydroxyl beside a metal–metal bond is often lower."], "nuclei": [{"nucleus": "²H of atom 180", "is": "an H on metal", "neighbours_(and_how_many_O_each_metal_has)": "Ga at 1.57 Å (3 O); nearest O at 2.39 and 2.50 Å", "C_Q_MHz": {"r²SCAN": 0.075, "LAK": 0.078, "HSE06": 0.075}, "η": {"r²SCAN": 0.2, "LAK": 0.2, "HSE06": 0.22}}, {"nucleus": "¹⁷O of atom 150", "is": "the most changed O within 4 Å", "neighbours_(and_how_many_O_each_metal_has)": "Ga at 1.89 Å (4 O), Ga at 1.89 Å (3 O), In at 2.18 Å (5 O)", "from_the_defect_Å": 2.8, "in_the_perfect_film": "Ga at 1.85 Å (4 O), Ga at 1.85 Å (5 O), In at 2.16 Å (5 O)", "moved_from_there_Å": 0.5, "in_the_perfect_film_in_r²SCAN": {"C_Q_MHz": 4.7, "η": 0.7}, "C_Q_MHz": {"r²SCAN": 3.53, "LAK": 3.27, "HSE06": 3.7}, "η": {"r²SCAN": 0.37, "LAK": 0.42, "HSE06": 0.33}}, {"nucleus": "⁷¹Ga of atom 58", "is": "the nearest metal to an H on metal", "neighbours": "O at 1.83, 1.89 and 1.90 Å; H at 1.57 Å; nearest metal Ga at 3.12 Å", "from_the_defect_Å": 1.57, "in_the_perfect_film": "O at 1.83, 1.85, 1.97, 2.00 and 2.11 Å; nearest metal In at 3.09 Å", "moved_from_there_Å": 1.16, "in_the_perfect_film_in_r²SCAN": {"C_Q_MHz": -26.0, "η": 0.68}, "C_Q_MHz": {"r²SCAN": 18.6, "LAK": 18.6, "HSE06": 19.1}, "η": {"r²SCAN": 0.12, "LAK": 0.13, "HSE06": 0.15}}], "other_atoms_within_4_Å": {"columns": "the atom (and its neighbours), its distance from the defect in Å, C_Q in MHz in the perfect film in r²SCAN, the same here in r²SCAN, LAK and HSE06, and η here in r²SCAN", "rows": ["Ga 53 (4 O) 2.22 -27.9 -28.9 -29.2 -30.0 0.81", "O 169 (Ga3) 2.39 4.99 4.86 4.62 5.02 0.84", "O 168 (InGa2) 2.50 5.82 6.33 5.98 6.49 0.24", "O 101 (InGa2) 2.54 5.47 5.54 5.22 5.73 0.19", "Ga 67 (4 O) 2.59 19.9 20.0 20.2 20.8 0.49", "O 128 (InGa2) 2.61 4.58 4.49 -4.23 4.70 0.97", "O 82 (InGa2) 2.68 5.34 5.05 4.60 5.32 0.26", "O 83 (InGa2) 2.72 -5.72 -4.68 -4.47 -4.80 0.68", "In 21 (6 O) 2.82 109 136 135 141 0.24", "O 115 (InGa2) 2.86 4.08 4.21 3.94 4.36 0.36", "O 159 (InGa2) 3.00 5.40 5.35 5.10 5.49 0.75", "Ga 51 (5 O) 3.07 -11.5 -14.9 -15.0 -15.4 0.61", "O 75 (Ga3) 3.12 5.34 5.38 5.04 5.59 0.48", "Ga 59 (4 O) 3.23 17.0 24.7 24.6 25.4 0.69", "Ga 37 (5 O) 3.36 22.1 20.8 20.9 21.5 0.16", "In 14 (6 O, was 5 O) 3.96 -276 -245 -242 -258 0.66"]}, "run_times": ["r²SCAN ground state, with core levels and field gradients, in VASP, 2 runs (180 to 181 atoms): 686 to 742 s each on 16 vCPUs (AMD EPYC, Intel Xeon).", "LAK ground state, with core levels and field gradients, in VASP (181 atoms): 900 s on 16 vCPUs (AMD EPYC).", "HSE06 ground state, with core levels and field gradients, in VASP (181 atoms): 2,711 s on 16 vCPUs (Intel Xeon)."]}